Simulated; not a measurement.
{"formula": "Mn3Co", "space_group": "P4/mmm", "property": "Bader charges", "method": {"name": "r²SCAN, with Bader's analysis of the density", "program": "our DFT code", "known_error": "In our tests on over 100 crystals, our DFT code's and VASP's mean charges of an element differed by 0.01 e in the median, and by about 0.3 e at most, in perchlorates, where our DFT code's match a calculation with all the electrons."}, "notes": ["Sites are numbered by element in the order of the structure's list, and are given only where an element's atoms differ by 0.05 e or more.", "A Bader charge is not an oxidation state: in a salt it's usually smaller, and in an alloy it also counts how the atoms share the space.", "Our own script averages the atoms' charges, and gives any maximum of the density on a bond between two like atoms of a non-metal or metalloid to those atoms.", "Electrons between the atoms, as in an electride, count as an atom's unless the density has a maximum there.", "The remaining notes are on the crystal's structure and ground state.", "r²SCAN puts the magnetic metals Cr, Fe and Co too low in energy beside many of their compounds, so one that has been made can seem unstable, most of all where that element is among its competing phases.", "r²SCAN can give a metal moments that are too large, or that the real one lacks, and can choose the wrong order.", "r²SCAN's large moments on Mn made several metals' volumes over 5% too large in our tests."], "caution": "The crystal's structure or ground state is in some doubt; see the notes after the results.", "structure": {"cell": {"a": 4.049, "c": 3.153}, "sites": [["Mn", "1a", 0, 0, 0], ["Mn", "2e", 0, 0.5, 0.5], ["Co", "1c", 0.5, 0.5, 0]], "relaxed_in": "r²SCAN", "starting_structure": "a calculated one from the Alexandria database"}, "values": {"mean_charges_e": {"Mn": 0.18, "Co": -0.55}, "charges_of_unlike_sites_e": {"Mn1": 0.05, "Mn2": 0.25}, "mean_basin_volumes_Å3": {"Mn": 12.6, "Co": 14.0}}, "ground_state": {"method": "r²SCAN", "program": "our DFT code", "energy_above_hull_meV_per_atom": 73, "magnetic_order": "ferrimagnetic"}, "notes_on_the_results": {"notes": ["The remaining notes are on the crystal's structure and ground state.", "The crystal's relaxation moved far from the starting structure.", "The crystal's relaxation began in space group Cmmm with 4 atoms in the primitive cell, and ended within 0.03 Å of the higher symmetry of space group P4/mmm.", "Another structure of this formula, one from the Materials Project in space group Cmcm, lies 9 meV per atom below the crystal."]}, "run_times": {"this_property": ["Our DFT code, r²SCAN single point with Bader charges (4 atoms, 4,056 k-points, spin-polarised): 53 s on 4 vCPUs (AMD EPYC)."]}}